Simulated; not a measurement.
{"formula": "Ba6PtIn2", "space_group": "P2_1/c", "property": "Bader charges", "method": {"name": "r²SCAN, with Bader's analysis of the density", "program": "our DFT code", "known_error": "In our tests on over 100 crystals, our DFT code's and VASP's mean charges of an element differed by 0.01 e in the median, and by about 0.3 e at most, in perchlorates, where our DFT code's match a calculation with all the electrons."}, "notes": ["A Bader charge is not an oxidation state: in a salt it's usually smaller, and in an alloy it also counts how the atoms share the space.", "Our own script averages the atoms' charges, and gives any maximum of the density on a bond between two like atoms of a non-metal or metalloid to those atoms.", "Electrons between the atoms, as in an electride, count as an atom's unless the density has a maximum there.", "The values leave out spin–orbit coupling.", "The remaining notes are on the crystal's structure and ground state.", "r²SCAN can give a metal moments that are too large, or that the real one lacks, and can choose the wrong order."], "values": {"mean_charges_e": {"Ba": 1.0, "Pt": -1.69, "In": -2.03}, "mean_basin_volumes_Å3": {"Ba": 39.8, "Pt": 40.9, "In": 70.7}, "electrons_outside_the_atoms_per_formula_unit": 0.27}, "structure": {"cell": {"a": 8.062, "b": 9.066, "c": 14.201, "beta": 124.18}, "sites": [["Ba", "4e", 0.1113, 0.1926, 0.4415], ["Ba", "4e", 0.2633, 0.6724, 0.4439], ["Ba", "4e", 0.3606, 0.029, 0.2504], ["Pt", "2a", 0, 0, 0], ["In", "4e", 0.2132, 0.1004, 0.7481]], "relaxed_in": "r²SCAN", "starting_structure": "a calculated one from the Alexandria database"}, "ground_state": {"method": "r²SCAN", "program": "our DFT code", "energy_above_hull_meV_per_atom": 31, "magnetic_order": "ferromagnetic"}, "notes_on_the_results": {"notes": ["The density has maxima away from the nuclei, whose 0.27 electrons per formula unit belong to no atom."]}, "run_times": {"this_property": ["Our DFT code, r²SCAN single point with Bader charges (18 atoms, 120 k-points, spin-polarised): 2.9 min on 16 vCPUs (AMD EPYC)."]}}